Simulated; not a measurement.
{"formula": "RbBiF6", "space_group": "P4_2/mcm", "property": "spin–orbit splittings at the band edges", "method": {"name": "r²SCAN with spin–orbit coupling", "program": "dft", "known_error": "In our tests on 11 semiconductors with no atom heavier than tellurium, r²SCAN's split-off energies were typically 5% under the measured ones (in Carrier and Wei, arXiv:cond-mat/0403409), while its gaps are usually too narrow, and its spin splittings have had only one test against measurement (Sakano et al., arXiv:1205.3005)."}, "notes": ["The bands, and so the gap, were made self-consistent with spin–orbit coupling, with no atom moved.", "The crystal has an inversion, which with time reversal keeps every level twofold, so no band's spins are split.", "The remaining notes are on the crystal's structure and ground state.", "The gap of a halide in r²SCAN is typically 25 to 35% too narrow, by our tests."], "caution": "The crystal's structure or ground state is in some doubt; see the notes after the results.", "structure": {"cell": {"a": 5.58, "c": 9.913}, "sites": [["Rb", "2b", 0, 0, 0.25], ["Bi", "2c", 0.5, 0.5, 0], ["F", "4i", 0.2448, 0.2448, 0], ["F", "8o", 0.3188, 0.3188, 0.3591]], "relaxed_in": "r²SCAN", "starting_structure": "a guess, made by putting other elements into another crystal's structure, and relaxing or resizing it with learned potentials"}, "values": {"r²SCAN_gap_without_the_coupling_eV": 4.0, "r²SCAN_gap_with_the_coupling_eV": 4.03, "valence_top_at": "Γ", "conduction_bottom_at": "Γ", "valence_spin_splitting_meV": 0, "valence_spin_splitting_coefficient_α_eV_Å": 0, "conduction_spin_splitting_meV": 0, "conduction_spin_splitting_coefficient_α_eV_Å": 0}, "ground_state": {"method": "r²SCAN", "program": "dft", "energy_above_hull_meV_per_atom": 15, "magnetic_order": "none"}, "notes_on_the_results": {"notes": ["Without the coupling, neither edge is a threefold level that lies clear of the other bands, so no split-off energy is given.", "The remaining notes are on the crystal's structure and ground state.", "The crystal lies 15 meV per atom above another structure of this formula, one from the Materials Project in space group R-3."]}, "run_times": {"this_property": ["r²SCAN+SOC single point with band energies (16 atoms, 36 k-points, with a search for the band edges over many further k-points): 17 s on 16 vCPUs (Intel Xeon)."]}}